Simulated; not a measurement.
{"material": "amorphous Co₄₁B₂₄Al₂₀Fe₁₅", "nominal_atomic_percent": {"Al": 20.0, "B": 24.0, "Co": 41.0, "Fe": 15.0}, "how_its_cells_were_made": "The learned potential PET-OMat-S 1.0 cooled 4 melts of about 100 atoms (starting temperature 2500 to 2800 K) at 68 to 76 K/ps, with its pressure corrected to DFT's, to 45% of their starting temperature, and then to 300 K in a few ps. VASP, in r²SCAN at one k-point, with collinear spin from a ferromagnetic start, then relaxed each glass's atoms and volume at 0 K. So fast a quench leaves more disorder than a real glass has, and the composition may really crystallise or unmix.", "cell": "Number 3 of 3. One cell's values scatter about the glass's.", "atoms_in_the_cell": {"Al": 20, "B": 24, "Co": 42, "Fe": 15}, "structure": {"method": "A learned potential's quench, relaxed in r²SCAN by VASP.", "cubic_cell_side_angstrom": 10.09, "positions_angstrom": {"Al": [[5.79, 3.33, 1.94], [0.35, 8.1, 3.56], [8.25, 2.25, 3.28], [5.62, 1.42, 4.79], [3.97, 6.15, 8.14], [2.83, 1.98, 3.86], [8.09, 3.3, 7.52], [2.98, 0.82, 1.14], [6.7, 4.89, 3.84], [3.87, 8.46, 2.22], [8.75, 9.05, 5.56], [2.9, 1.78, 8.2], [9.72, 8.16, 7.9], [1.14, 8.83, 0.25], [4.04, 5.74, 2.2], [6.03, 1.64, 7.57], [0.12, 0.78, 4.32], [5.65, 7.06, 0.18], [9.05, 5.8, 3.29], [7.33, 8.87, 1.06]], "B": [[7.63, 8.89, 7.99], [1.15, 0.97, 9.84], [3.81, 8.56, 8.09], [3.5, 3.46, 9.64], [2.65, 4.22, 3.47], [3.81, 4.57, 6.27], [2.49, 9.46, 7.07], [4.87, 10.01, 8.67], [8.08, 1.65, 9.29], [3.39, 5.53, 4.69], [8.52, 5.9, 0.88], [0.72, 4.52, 9.27], [1.2, 2.77, 6.88], [6.95, 5.15, 0.38], [0.01, 1.26, 6.61], [5.82, 7.89, 5.77], [0.1, 4.88, 5.16], [1.64, 5.83, 8.31], [1.96, 4.83, 2.04], [5.76, 9.7, 2.45], [6.3, 8.17, 3.12], [8.65, 5.89, 7.76], [3.0, 9.53, 5.26], [8.18, 8.15, 3.02]], "Co": [[6.77, 0.09, 9.17], [1.56, 3.01, 0.3], [9.21, 2.46, 0.8], [0.26, 6.51, 9.53], [8.76, 4.66, 9.42], [8.56, 0.58, 7.65], [5.69, 8.07, 8.09], [7.96, 1.54, 5.62], [1.97, 7.77, 8.09], [0.2, 5.0, 1.27], [1.72, 6.98, 1.76], [4.28, 0.15, 6.73], [1.34, 5.71, 3.81], [5.01, 6.8, 4.02], [9.26, 9.88, 2.24], [5.02, 9.59, 0.55], [9.39, 7.61, 1.4], [6.61, 9.65, 6.35], [2.96, 9.89, 9.16], [4.84, 9.25, 4.38], [9.79, 6.8, 5.62], [3.42, 7.59, 0.01], [2.42, 4.02, 7.94], [3.93, 2.55, 6.18], [2.0, 3.88, 5.37], [8.15, 5.07, 5.83], [7.6, 7.28, 6.86], [9.26, 0.14, 9.96], [8.01, 4.14, 1.8], [1.91, 1.11, 5.92], [3.83, 7.81, 6.23], [0.86, 0.11, 8.0], [4.84, 1.92, 9.98], [6.86, 3.16, 9.74], [4.76, 1.25, 2.54], [7.29, 9.95, 3.75], [7.03, 6.59, 2.05], [4.9, 4.8, 0.13], [7.93, 7.22, 9.39], [7.39, 7.2, 4.55], [1.11, 8.8, 5.76], [9.78, 2.89, 5.45]], "Fe": [[7.04, 1.23, 1.25], [4.51, 3.86, 4.21], [0.07, 2.43, 8.63], [4.9, 3.76, 8.01], [6.23, 3.57, 5.94], [1.9, 6.15, 6.25], [0.15, 4.7, 7.26], [2.74, 7.55, 4.15], [0.51, 3.45, 3.12], [0.79, 1.33, 1.93], [2.13, 9.8, 3.4], [6.58, 5.43, 8.3], [3.38, 3.32, 1.72], [5.55, 5.81, 6.11], [2.52, 5.32, 0.11]]}}, "density": {"method": "The volume that VASP's r²SCAN gave after the learned potential's quench.", "known_error": "Against 31 measured amorphous metals it was 3% high on average, and its root-mean-square error in a change was 9%.", "g_per_cm3": 6.65}}